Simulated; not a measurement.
{"formula": "Li3Sc3ZrS8", "space_group": "R-3m", "property": "orbital make-up of the electronic states", "method": {"name": "r²SCAN, with Löwdin's projections of the states", "program": "our DFT code", "known_error": "In our tests on 61 crystals, our DFT code and VASP agreed within 0.05 eV on a centre and 1 point on a share nine times in ten, but another choice of orbitals often changes a share by 10 to 60% of itself, and typically moves a centre by 0.1 eV, or by 0.3 for an early metal's d and 0.7 for a metal's p."}, "notes": ["Our DFT code projects the states on free atoms' orbitals, made orthogonal by Löwdin's method, and our own script averages over energy, so counts and shares are approximate.", "A shell's centre is the mean energy of the middle 80% of its filled states, over all its element's atoms, and its marks are the means around their 10% and 90% points. Its count includes its share of the bonds, so a formally empty shell has one too.", "Energies are from the valence-band top, and states are counted down to −17 eV. A shell may have gaps between its marks, so its centre is a mean and needn't be a level. Weight in a distant band can pull a mark far out, and the centre too.", "The shares of the highest filled and the lowest empty state are means over any states that are degenerate with them. Those within 0.3 eV can differ, since a flatter band nearby can outweigh that state.", "The rest of the states lies in shells that aren't named, such as most elements' outer s, or in no orbital, as between the atoms. Most metals' empty p shells aren't projected on, so their neighbours' counts and shares take in part of that weight.", "The d shell of Sc is wide enough to take in part of the neighbours' states, so its weight in the filled states can be too high.", "The remaining notes are on the crystal's structure and ground state.", "The gap in r²SCAN is typically 20 to 30% too narrow, by our tests."], "structure": {"cell": {"a": 7.387, "c": 18.325}, "sites": [["Li", "9d", 0.5, 0, 0.5], ["Sc", "9e", 0.5, 0, 0], ["Zr", "3a", 0, 0, 0], ["S", "6c", 0, 0, 0.2537], ["S", "18h", 0.1656, 0.8344, 0.079]], "relaxed_in": "r²SCAN", "starting_structure": "a calculated one from the Alexandria database"}, "values": {"filled_shells": {"Sc 3d": {"electrons_per_atom": 1.6, "centre_eV": null, "lower_mark_eV": null, "upper_mark_eV": -1.3}, "Zr 4d": {"electrons_per_atom": 2.6, "centre_eV": null, "lower_mark_eV": null, "upper_mark_eV": -1.7}, "S 3p": {"electrons_per_atom": 4.9, "centre_eV": -2.13, "lower_mark_eV": -3.6, "upper_mark_eV": -0.8}}, "shares_within_0.3_eV_of_the_valence_band_top_percent": {"S 3p": 96, "Sc 3d": 2, "Zr 4d": 1, "the rest": 2}, "shares_within_0.3_eV_of_the_conduction_band_bottom_percent": {"Sc 3d": 48, "Zr 4d": 32, "S 3p": 11, "the rest": 8}, "shares_of_the_highest_filled_state_percent": {"S 3p": 99, "the rest": 1}, "shares_of_the_lowest_empty_state_percent": {"Sc 3d": 49, "Zr 4d": 33, "S 3p": 10, "the rest": 7}}, "ground_state": {"method": "r²SCAN", "program": "our DFT code", "energy_above_hull_meV_per_atom": 5, "magnetic_order": "none"}, "notes_on_the_results": {"notes": ["Part of Sc 3d lies far down, among the s bands, which pull its lower mark down to −9.1 eV, and can pull its centre too, which comes out at −2.70 eV, so neither is given as a value.", "Part of Zr 4d lies far down, among the s bands, which pull its lower mark down to −10.1 eV, and can pull its centre too, which comes out at −3.30 eV, so neither is given as a value."]}, "run_times": {"this_property": ["Our DFT code, r²SCAN single point with density of states (15 atoms, 4×4×4 k-mesh, 9×9×9 k-mesh for the density of states): 23 s on 16 vCPUs (Intel Xeon)."]}}